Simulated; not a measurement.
{"material": "amorphous Ti₀.₉Y₀.₁O₁.₉₅ on 4H-SiC", "family": "amorphous insulators on GaN and silicon carbide", "design": {"channel": "4H-SiC", "host": "Ti", "guest": "Y", "share": 0.1, "nitrogen": 0}, "what": "one periodic stack of amorphous Ti₀.₉Y₀.₁O₁.₉₅ and 4H-SiC(0001), with two interfaces", "formula": "Ti32Y4C120H24O82Si120", "method": "Quenched from the melt with the learned potential PET-MAD, and partly relaxed in r²SCAN with the channel's inner planes held. The barriers use this stack's line-up, HSE06 edges for the channel, and dielectric-dependent PBE0 edges for the vibrating glass. The channel is two mirrored halves, whose backs are capped with hydrogen and face each other across a gap.", "check_against_measurements": {"summary": "Barriers for holes were compared with 18 photoemission values from three groups, mostly of simple oxides on GaN. A change of insulator within one group's values was 0.63 eV off, against 1.03 eV for predicting no change, but among the metal oxides alone it was hardly better than predicting no change. Barriers for electrons failed the same check (1.6 eV off, no better than no change), and oxynitrides, the interface's own dipole and the other properties are unchecked.", "properties": {"barrier for holes": {"bar": "missed, with an error in a change of 0.63 eV, where 0.5 was allowed and predicting no change gives 1.03", "least_change_taken_as_resolved": "0.65 eV"}}, "failed": {"barrier for electrons": "an error in a change of 1.63 eV, against a bar of 0.50 and 1.60 for predicting no change"}}, "known_limit": "Against 12 measured cases on GaN and SiC, ten of this method's conduction edges were within about 0.8 eV, as often high as low. MgO's was about 3 eV too low, and that of an oxide of Al and Ti 1.5 eV too high. So a change in the barrier for electrons between insulators was no better than predicting none.", "caveats": ["By our own rule, a cell is partly crystallised if its cations' strongest Bragg peak is over half a perfect crystal's. Glassy ones have 0.15 to 0.4 of it, and some lie between.", "The hybrid's gaps of these glasses can miss those of real films by about 2 eV either way. Silica's is 9.9 eV against a measured 8.9 (Afanas'ev and Stesmans, 2000), and MgO's barriers on GaN are 2.3 eV for holes and 0.1 for electrons, against a measured 1.2 and 2.8 (Supardan and colleagues, 2019)."], "quench_ps": 13.8, "partly_crystallised": false, "strongest_bragg_peak_of_the_cations": 0.233, "barriers_ev": {"electrons": -0.224, "holes": 1.746}, "r2scan_gap_at_one_k_point_ev": 1.84, "largest_force_left_ev_angstrom": 0.09, "structure_from_learned_potential": {"lattice_angstrom": [[9.228, 5.328, 0.0], [-9.228, 5.328, 0.0], [0.0, 0.0, 46.053]], "sites_fractional": [["Si", 0.0016, 0.5026, 0.5949], ["Si", 0.1664, 0.833, 0.5967], ["Si", 0.998, 0.9994, 0.5944], ["Si", 0.1657, 0.3338, 0.5948], ["Si", 0.3332, 0.6709, 0.5963], ["Si", 0.333, 0.1698, 0.5951], ["Si", 0.5026, 0.5023, 0.5942], ["Si", 0.6673, 0.8332, 0.5944], ["Si", 0.502, 0.9986, 0.5957], ["Si", 0.6615, 0.3285, 0.5958], ["Si", 0.8323, 0.6672, 0.5951], ["Si", 0.832, 0.1654, 0.595], ["C", 0.168, 0.669, 0.5813], ["C", 0.334, 0.0012, 0.5829], ["C", 0.1658, 0.1671, 0.5813], ["C", 0.3337, 0.5027, 0.5824], ["C", 0.4999, 0.8325, 0.5815], ["C", 0.4994, 0.3342, 0.5809], ["C", 0.6671, 0.6677, 0.5806], ["C", 0.8325, 0.0, 0.5808], ["C", 0.6661, 0.166, 0.5814], ["C", 0.8308, 0.4979, 0.5826], ["C", 0.0008, 0.8331, 0.5816], ["C", 0.9989, 0.3335, 0.5817], ["Si", 0.1672, 0.6675, 0.5406], ["Si", 0.3333, 0.0001, 0.5412], ["Si", 0.1666, 0.1667, 0.5404], ["Si", 0.3334, 0.5009, 0.5408], ["Si", 0.4997, 0.833, 0.5405], ["Si", 0.5, 0.3334, 0.5403], ["Si", 0.6668, 0.6669, 0.5401], ["Si", 0.833, 0.9999, 0.5402], ["Si", 0.6664, 0.1665, 0.5406], ["Si", 0.8326, 0.4994, 0.541], ["Si", 0.0003, 0.8331, 0.5407], ["Si", 0.9996, 0.3332, 0.5406], ["C", 0.1667, 0.5, 0.5268], ["C", 0.3333, 0.8333, 0.5268], ["C", 0.1667, 1.0, 0.5268], ["C", 0.3333, 0.3333, 0.5268], ["C", 0.5, 0.6667, 0.5268], ["C", 0.5, 0.1667, 0.5268], ["C", 0.6667, 0.5, 0.5268], ["C", 0.8333, 0.8333, 0.5268], ["C", 0.6667, 1.0, 0.5268], ["C", 0.8333, 0.3333, 0.5268], ["C", 0.0, 0.6667, 0.5268], ["C", 0.0, 0.1667, 0.5268], ["Si", 0.1667, 0.5, 0.4857], ["Si", 0.3333, 0.8333, 0.4857], ["Si", 0.1667, 1.0, 0.4857], ["Si", 0.3333, 0.3333, 0.4857], ["Si", 0.5, 0.6667, 0.4857], ["Si", 0.5, 0.1667, 0.4857], ["Si", 0.6667, 0.5, 0.4857], ["Si", 0.8333, 0.8333, 0.4857], ["Si", 0.6667, 1.0, 0.4857], ["Si", 0.8333, 0.3333, 0.4857], ["Si", 0.0, 0.6667, 0.4857], ["Si", 0.0, 0.1667, 0.4857], ["C", 0.1667, 0.6667, 0.472], ["C", 0.3333, 0.0, 0.472], ["C", 0.1667, 0.1667, 0.472], ["C", 0.3333, 0.5, 0.472], ["C", 0.5, 0.8333, 0.472], ["C", 0.5, 0.3333, 0.472], ["C", 0.6667, 0.6667, 0.472], ["C", 0.8333, 0.0, 0.472], ["C", 0.6667, 0.1667, 0.472], ["C", 0.8333, 0.5, 0.472], ["C", 0.0, 0.8333, 0.472], ["C", 0.0, 0.3333, 0.472], ["Si", 0.1667, 0.6667, 0.431], ["Si", 0.3333, 0.0, 0.431], ["Si", 0.1667, 0.1667, 0.431], ["Si", 0.3333, 0.5, 0.431], ["Si", 0.5, 0.8333, 0.431], ["Si", 0.5, 0.3333, 0.431], ["Si", 0.6667, 0.6667, 0.431], ["Si", 0.8333, 0.0, 0.431], ["Si", 0.6667, 0.1667, 0.431], ["Si", 0.8333, 0.5, 0.431], ["Si", 0.0, 0.8333, 0.431], ["Si", 0.0, 0.3333, 0.431], ["C", 1.0, 0.5, 0.4175], ["C", 0.1667, 0.8333, 0.4175], ["C", 0.0, 0.0, 0.4175], ["C", 0.1667, 0.3333, 0.4175], ["C", 0.3333, 0.6667, 0.4175], ["C", 0.3333, 0.1667, 0.4175], ["C", 0.5, 0.5, 0.4175], ["C", 0.6667, 0.8333, 0.4175], ["C", 0.5, 1.0, 0.4175], ["C", 0.6667, 0.3333, 0.4175], ["C", 0.8333, 0.6667, 0.4175], ["C", 0.8333, 0.1667, 0.4175], ["Si", 1.0, 0.5, 0.3764], ["Si", 0.1667, 0.8333, 0.3764], ["Si", 0.0, 0.0, 0.3764], ["Si", 0.1667, 0.3333, 0.3764], ["Si", 0.3333, 0.6667, 0.3764], ["Si", 0.3333, 0.1667, 0.3764], ["Si", 0.5, 0.5, 0.3764], ["Si", 0.6667, 0.8333, 0.3764], ["Si", 0.5, 1.0, 0.3764], ["Si", 0.6667, 0.3333, 0.3764], ["Si", 0.8333, 0.6667, 0.3764], ["Si", 0.8333, 0.1667, 0.3764], ["C", 0.1667, 0.6667, 0.3627], ["C", 0.3333, 0.0, 0.3627], ["C", 0.1667, 0.1667, 0.3627], ["C", 0.3333, 0.5, 0.3627], ["C", 0.5, 0.8333, 0.3627], ["C", 0.5, 0.3333, 0.3627], ["C", 0.6667, 0.6667, 0.3627], ["C", 0.8333, 0.0, 0.3627], ["C", 0.6667, 0.1667, 0.3627], ["C", 0.8333, 0.5, 0.3627], ["C", 0.0, 0.8333, 0.3627], ["C", 0.0, 0.3333, 0.3627], ["H", 0.1667, 0.6667, 0.3394], ["H", 0.3333, 0.0, 0.3394], ["H", 0.1667, 0.1667, 0.3394], ["H", 0.3333, 0.5, 0.3394], ["H", 0.5, 0.8333, 0.3394], ["H", 0.5, 0.3333, 0.3394], ["H", 0.6667, 0.6667, 0.3394], ["H", 0.8333, 0.0, 0.3394], ["H", 0.6667, 0.1667, 0.3394], ["H", 0.8333, 0.5, 0.3394], ["H", 0.0, 0.8333, 0.3394], ["H", 0.0, 0.3333, 0.3394], ["Si", 0.999, 0.5095, 0.9986], ["Si", 0.1677, 0.8406, 0.0001], ["Si", 0.9953, 0.0049, 0.9993], ["Si", 0.1719, 0.3387, 0.9979], ["Si", 0.3266, 0.67, 0.9988], ["Si", 0.3352, 0.1739, 0.9996], ["Si", 0.4999, 0.5072, 0.0015], ["Si", 0.6644, 0.8357, 0.0008], ["Si", 0.4996, 0.0071, 0.0], ["Si", 0.6688, 0.3373, 0.0004], ["Si", 0.8301, 0.671, 0.0001], ["Si", 0.8304, 0.1682, 0.9994], ["C", 0.164, 0.672, 0.0138], ["C", 0.3336, 0.0067, 0.0136], ["C", 0.1662, 0.17, 0.0126], ["C", 0.3316, 0.5056, 0.0135], ["C", 0.4964, 0.8366, 0.0124], ["C", 0.5013, 0.3382, 0.0135], ["C", 0.6652, 0.6713, 0.0146], ["C", 0.8306, 0.0036, 0.0142], ["C", 0.6671, 0.1705, 0.014], ["C", 0.8327, 0.5039, 0.0138], ["C", 0.9994, 0.839, 0.0128], ["C", 0.0009, 0.3382, 0.0106], ["Si", 0.166, 0.6673, 0.0545], ["Si", 0.3333, 0.0012, 0.0547], ["Si", 0.1666, 0.1671, 0.0541], ["Si", 0.3326, 0.501, 0.0544], ["Si", 0.499, 0.8336, 0.0542], ["Si", 0.5002, 0.3339, 0.0547], ["Si", 0.6665, 0.6675, 0.0551], ["Si", 0.833, 0.0007, 0.0548], ["Si", 0.667, 0.1671, 0.0548], ["Si", 0.8335, 0.5006, 0.0546], ["Si", 0.0, 0.8344, 0.0542], ["Si", 0.0004, 0.3344, 0.0535], ["C", 0.1667, 0.5, 0.0682], ["C", 0.3333, 0.8333, 0.0682], ["C", 0.1667, 1.0, 0.0682], ["C", 0.3333, 0.3333, 0.0682], ["C", 0.5, 0.6667, 0.0682], ["C", 0.5, 0.1667, 0.0682], ["C", 0.6667, 0.5, 0.0682], ["C", 0.8333, 0.8333, 0.0682], ["C", 0.6667, 1.0, 0.0682], ["C", 0.8333, 0.3333, 0.0682], ["C", 0.0, 0.6667, 0.0682], ["C", 0.0, 0.1667, 0.0682], ["Si", 0.1667, 0.5, 0.1093], ["Si", 0.3333, 0.8333, 0.1093], ["Si", 0.1667, 1.0, 0.1093], ["Si", 0.3333, 0.3333, 0.1093], ["Si", 0.5, 0.6667, 0.1093], ["Si", 0.5, 0.1667, 0.1093], ["Si", 0.6667, 0.5, 0.1093], ["Si", 0.8333, 0.8333, 0.1093], ["Si", 0.6667, 1.0, 0.1093], ["Si", 0.8333, 0.3333, 0.1093], ["Si", 0.0, 0.6667, 0.1093], ["Si", 0.0, 0.1667, 0.1093], ["C", 0.1667, 0.6667, 0.123], ["C", 0.3333, 0.0, 0.123], ["C", 0.1667, 0.1667, 0.123], ["C", 0.3333, 0.5, 0.123], ["C", 0.5, 0.8333, 0.123], ["C", 0.5, 0.3333, 0.123], ["C", 0.6667, 0.6667, 0.123], ["C", 0.8333, 0.0, 0.123], ["C", 0.6667, 0.1667, 0.123], ["C", 0.8333, 0.5, 0.123], ["C", 0.0, 0.8333, 0.123], ["C", 0.0, 0.3333, 0.123], ["Si", 0.1667, 0.6667, 0.164], ["Si", 0.3333, 0.0, 0.164], ["Si", 0.1667, 0.1667, 0.164], ["Si", 0.3333, 0.5, 0.164], ["Si", 0.5, 0.8333, 0.164], ["Si", 0.5, 0.3333, 0.164], ["Si", 0.6667, 0.6667, 0.164], ["Si", 0.8333, 0.0, 0.164], ["Si", 0.6667, 0.1667, 0.164], ["Si", 0.8333, 0.5, 0.164], ["Si", 0.0, 0.8333, 0.164], ["Si", 0.0, 0.3333, 0.164], ["C", 1.0, 0.5, 0.1776], ["C", 0.1667, 0.8333, 0.1776], ["C", 0.0, 0.0, 0.1776], ["C", 0.1667, 0.3333, 0.1776], ["C", 0.3333, 0.6667, 0.1776], ["C", 0.3333, 0.1667, 0.1776], ["C", 0.5, 0.5, 0.1776], ["C", 0.6667, 0.8333, 0.1776], ["C", 0.5, 1.0, 0.1776], ["C", 0.6667, 0.3333, 0.1776], ["C", 0.8333, 0.6667, 0.1776], ["C", 0.8333, 0.1667, 0.1776], ["Si", 1.0, 0.5, 0.2187], ["Si", 0.1667, 0.8333, 0.2187], ["Si", 0.0, 0.0, 0.2187], ["Si", 0.1667, 0.3333, 0.2187], ["Si", 0.3333, 0.6667, 0.2187], ["Si", 0.3333, 0.1667, 0.2187], ["Si", 0.5, 0.5, 0.2187], ["Si", 0.6667, 0.8333, 0.2187], ["Si", 0.5, 1.0, 0.2187], ["Si", 0.6667, 0.3333, 0.2187], ["Si", 0.8333, 0.6667, 0.2187], ["Si", 0.8333, 0.1667, 0.2187], ["C", 0.1667, 0.6667, 0.2324], ["C", 0.3333, 0.0, 0.2324], ["C", 0.1667, 0.1667, 0.2324], ["C", 0.3333, 0.5, 0.2324], ["C", 0.5, 0.8333, 0.2324], ["C", 0.5, 0.3333, 0.2324], ["C", 0.6667, 0.6667, 0.2324], ["C", 0.8333, 0.0, 0.2324], ["C", 0.6667, 0.1667, 0.2324], ["C", 0.8333, 0.5, 0.2324], ["C", 0.0, 0.8333, 0.2324], ["C", 0.0, 0.3333, 0.2324], ["H", 0.1667, 0.6667, 0.2556], ["H", 0.3333, 0.0, 0.2556], ["H", 0.1667, 0.1667, 0.2556], ["H", 0.3333, 0.5, 0.2556], ["H", 0.5, 0.8333, 0.2556], ["H", 0.5, 0.3333, 0.2556], ["H", 0.6667, 0.6667, 0.2556], ["H", 0.8333, 0.0, 0.2556], ["H", 0.6667, 0.1667, 0.2556], ["H", 0.8333, 0.5, 0.2556], ["H", 0.0, 0.8333, 0.2556], ["H", 0.0, 0.3333, 0.2556], ["Ti", 0.3686, 0.3665, 0.9417], ["Ti", 0.6678, 0.3479, 0.7102], ["O", 0.6693, 0.8382, 0.965], ["Ti", 0.3998, 0.9992, 0.7206], ["O", 0.3534, 0.5442, 0.7306], ["O", 0.4057, 0.1905, 0.812], ["O", 0.4805, 0.8928, 0.7342], ["O", 0.5087, 0.0607, 0.8623], ["O", 0.3131, 0.7202, 0.6859], ["O", 0.6689, 0.0167, 0.9176], ["O", 0.5157, 0.2382, 0.6793], ["O", 0.5388, 0.6945, 0.6788], ["O", 0.1444, 0.5469, 0.9109], ["O", 0.6372, 0.519, 0.68], ["O", 0.9813, 0.6029, 0.851], ["O", 0.7119, 0.3756, 0.7782], ["Ti", 0.6485, 0.2551, 0.874], ["O", 0.8245, 0.1525, 0.6305], ["O", 0.3069, 0.3255, 0.8524], ["O", 0.6253, 0.6488, 0.7394], ["Ti", 0.2972, 0.6915, 0.7365], ["O", 0.0915, 0.5808, 0.7461], ["O", 0.5386, 0.4267, 0.9167], ["Y", 0.7773, 0.5231, 0.932], ["Ti", 0.0148, 0.8743, 0.9039], ["O", 0.5292, 0.0791, 0.7886], ["O", 0.5835, 0.3691, 0.8638], ["O", 0.7754, 0.2989, 0.8453], ["O", 0.4738, 0.7959, 0.8759], ["O", 0.1925, 0.027, 0.916], ["Ti", 0.4896, 0.9361, 0.8963], ["O", 0.1061, 0.4609, 0.6788], ["Ti", 0.9035, 0.4287, 0.7656], ["O", 0.3363, 0.1903, 0.6308], ["O", 0.1296, 0.2018, 0.735], ["Ti", 0.1446, 0.3222, 0.6688], ["O", 0.3008, 0.4011, 0.9057], ["O", 0.939, 0.764, 0.8039], ["O", 0.8442, 0.9949, 0.7688], ["O", 0.4553, 0.9907, 0.6824], ["O", 0.5244, 0.6026, 0.8602], ["Ti", 0.4676, 0.3381, 0.6547], ["O", 0.8375, 0.846, 0.6742], ["O", 0.1867, 0.8548, 0.9643], ["O", 0.5004, 0.0307, 0.9647], ["O", 0.2042, 0.3412, 0.963], ["Y", 0.8232, 0.7793, 0.7679], ["O", 0.2264, 0.8269, 0.7267], ["Ti", 0.4241, 0.0144, 0.8237], ["O", 0.0153, 0.8782, 0.865], ["Y", 0.592, 0.9205, 0.7768], ["O", 0.8364, 0.4973, 0.7289], ["O", 0.8219, 0.6726, 0.6302], ["O", 0.633, 0.3028, 0.6311], ["O", 0.0008, 0.5354, 0.963], ["Ti", 0.3137, 0.3129, 0.8127], ["O", 0.5183, 0.5057, 0.63], ["O", 0.6809, 0.3313, 0.9644], ["Ti", 0.0413, 0.782, 0.8349], ["Ti", 0.017, 0.6797, 0.7213], ["Ti", 0.4628, 0.4332, 0.8779], ["O", 0.4939, 0.5049, 0.966], ["O", 0.5139, 0.9906, 0.6308], ["Y", 0.0739, 0.9142, 0.6659], ["O", 0.8154, 0.6665, 0.9657], ["O", 0.0009, 0.1399, 0.677], ["O", 0.3317, 0.688, 0.6323], ["O", 0.9705, 0.0112, 0.9642], ["O", 0.1661, 0.3369, 0.6302], ["O", 0.7581, 0.3181, 0.9097], ["O", 0.8534, 0.8875, 0.9133], ["O", 0.8087, 0.1501, 0.9632], ["O", 0.9126, 0.2722, 0.7562], ["O", 0.99, 0.459, 0.801], ["Ti", 0.9652, 0.4351, 0.8399], ["O", 0.0195, 0.5194, 0.6298], ["Ti", 0.5195, 0.248, 0.7746], ["O", 0.9599, 0.7996, 0.731], ["O", 0.0205, 0.334, 0.8664], ["Ti", 0.4275, 0.6833, 0.8399], ["Ti", 0.2929, 0.2076, 0.7209], ["O", 0.4445, 0.3889, 0.7784], ["Ti", 0.8066, 0.9706, 0.942], ["O", 0.7614, 0.2841, 0.6844], ["Ti", 0.1853, 0.4541, 0.8828], ["Ti", 0.693, 0.6827, 0.6568], ["Ti", 0.6235, 0.1516, 0.6615], ["Ti", 0.3229, 0.0137, 0.9381], ["O", 0.3627, 0.5175, 0.8102], ["O", 0.6144, 0.7269, 0.7908], ["O", 0.1633, 0.8284, 0.6322], ["Ti", 0.8365, 0.0143, 0.6565], ["O", 0.2406, 0.5836, 0.8521], ["O", 0.6752, 0.9938, 0.6739], ["O", 0.4809, 0.8618, 0.821], ["O", 0.6707, 0.8298, 0.6303], ["O", 0.3465, 0.186, 0.9629], ["O", 0.4938, 0.3719, 0.7238], ["Ti", 0.6657, 0.1752, 0.9387], ["Ti", 0.4741, 0.8261, 0.6644], ["O", 0.372, 0.7032, 0.7719], ["O", 0.9905, 0.9996, 0.6296], ["Ti", 0.5114, 0.5517, 0.7102], ["O", 0.1319, 0.2233, 0.7963], ["O", 0.3165, 0.8509, 0.9178], ["Ti", 0.16, 0.6683, 0.9388], ["O", 0.2991, 0.6665, 0.9637], ["O", 0.2418, 0.0589, 0.6968], ["O", 0.4963, 0.1247, 0.9155], ["O", 0.3275, 0.3506, 0.6812], ["O", 0.9978, 0.7054, 0.9166], ["Ti", 0.0082, 0.1737, 0.7651], ["O", 0.2362, 0.8895, 0.8252], ["Ti", 0.4576, 0.5774, 0.774], ["O", 0.038, 0.6929, 0.681], ["O", 0.593, 0.193, 0.7335], ["O", 0.3473, 0.1171, 0.7482], ["Ti", 0.1449, 0.6272, 0.6592]]}, "structure_after_r2scan": {"lattice_angstrom": [[9.228, 5.328, 0.0], [-9.228, 5.328, 0.0], [0.0, 0.0, 46.053]], "sites_fractional": [["Si", 0.0023, 0.4995, 0.5951], ["Si", 0.1668, 0.8298, 0.5963], ["Si", 0.9984, 0.9967, 0.5945], ["Si", 0.1662, 0.3309, 0.5948], ["Si", 0.3333, 0.6674, 0.5959], ["Si", 0.333, 0.1664, 0.5949], ["Si", 0.5032, 0.499, 0.5945], ["Si", 0.6662, 0.8292, 0.5947], ["Si", 0.5017, 0.9953, 0.5957], ["Si", 0.6623, 0.3258, 0.5957], ["Si", 0.8336, 0.6651, 0.5951], ["Si", 0.8315, 0.1623, 0.5954], ["C", 0.1679, 0.6658, 0.5813], ["C", 0.3343, 0.9985, 0.5828], ["C", 0.1659, 0.1644, 0.5814], ["C", 0.3344, 0.4997, 0.5826], ["C", 0.5, 0.8299, 0.5815], ["C", 0.4998, 0.3315, 0.5811], ["C", 0.6675, 0.6649, 0.5809], ["C", 0.8321, 0.9971, 0.5813], ["C", 0.6664, 0.1633, 0.5816], ["C", 0.8317, 0.4958, 0.5828], ["C", 0.0012, 0.8311, 0.5817], ["C", 0.999, 0.3305, 0.582], ["Si", 0.1671, 0.6668, 0.5406], ["Si", 0.3334, 0.9996, 0.541], ["Si", 0.1665, 0.1662, 0.5404], ["Si", 0.3335, 0.5003, 0.5408], ["Si", 0.4998, 0.8326, 0.5405], ["Si", 0.5001, 0.333, 0.5403], ["Si", 0.6668, 0.6665, 0.5402], ["Si", 0.8328, 0.9994, 0.5404], ["Si", 0.6666, 0.166, 0.5406], ["Si", 0.8328, 0.499, 0.541], ["Si", 0.0003, 0.8328, 0.5407], ["Si", 0.9995, 0.3326, 0.5407], ["C", 0.1667, 0.5, 0.5268], ["C", 0.3333, 0.8333, 0.5268], ["C", 0.1667, 1.0, 0.5268], ["C", 0.3333, 0.3333, 0.5268], ["C", 0.5, 0.6667, 0.5268], ["C", 0.5, 0.1667, 0.5268], ["C", 0.6667, 0.5, 0.5268], ["C", 0.8333, 0.8333, 0.5268], ["C", 0.6667, 1.0, 0.5268], ["C", 0.8333, 0.3333, 0.5268], ["C", 0.0, 0.6667, 0.5268], ["C", 0.0, 0.1667, 0.5268], ["Si", 0.1667, 0.5, 0.4857], ["Si", 0.3333, 0.8333, 0.4857], ["Si", 0.1667, 1.0, 0.4857], ["Si", 0.3333, 0.3333, 0.4857], ["Si", 0.5, 0.6667, 0.4857], ["Si", 0.5, 0.1667, 0.4857], ["Si", 0.6667, 0.5, 0.4857], ["Si", 0.8333, 0.8333, 0.4857], ["Si", 0.6667, 1.0, 0.4857], ["Si", 0.8333, 0.3333, 0.4857], ["Si", 0.0, 0.6667, 0.4857], ["Si", 0.0, 0.1667, 0.4857], ["C", 0.1667, 0.6667, 0.472], ["C", 0.3333, 0.0, 0.472], ["C", 0.1667, 0.1667, 0.472], ["C", 0.3333, 0.5, 0.472], ["C", 0.5, 0.8333, 0.472], ["C", 0.5, 0.3333, 0.472], ["C", 0.6667, 0.6667, 0.472], ["C", 0.8333, 0.0, 0.472], ["C", 0.6667, 0.1667, 0.472], ["C", 0.8333, 0.5, 0.472], ["C", 0.0, 0.8333, 0.472], ["C", 0.0, 0.3333, 0.472], ["Si", 0.1667, 0.6667, 0.431], ["Si", 0.3333, 0.0, 0.431], ["Si", 0.1667, 0.1667, 0.431], ["Si", 0.3333, 0.5, 0.431], ["Si", 0.5, 0.8333, 0.431], ["Si", 0.5, 0.3333, 0.431], ["Si", 0.6667, 0.6667, 0.431], ["Si", 0.8333, 0.0, 0.431], ["Si", 0.6667, 0.1667, 0.431], ["Si", 0.8333, 0.5, 0.431], ["Si", 0.0, 0.8333, 0.431], ["Si", 0.0, 0.3333, 0.431], ["C", 1.0, 0.5, 0.4175], ["C", 0.1667, 0.8333, 0.4175], ["C", 0.0, 0.0, 0.4175], ["C", 0.1667, 0.3333, 0.4175], ["C", 0.3333, 0.6667, 0.4175], ["C", 0.3333, 0.1667, 0.4175], ["C", 0.5, 0.5, 0.4175], ["C", 0.6667, 0.8333, 0.4175], ["C", 0.5, 1.0, 0.4175], ["C", 0.6667, 0.3333, 0.4175], ["C", 0.8333, 0.6667, 0.4175], ["C", 0.8333, 0.1667, 0.4175], ["Si", 1.0, 0.5, 0.3764], ["Si", 0.1667, 0.8333, 0.3764], ["Si", 0.0, 0.0, 0.3764], ["Si", 0.1667, 0.3333, 0.3764], ["Si", 0.3333, 0.6667, 0.3764], ["Si", 0.3333, 0.1667, 0.3764], ["Si", 0.5, 0.5, 0.3764], ["Si", 0.6667, 0.8333, 0.3764], ["Si", 0.5, 1.0, 0.3764], ["Si", 0.6667, 0.3333, 0.3764], ["Si", 0.8333, 0.6667, 0.3764], ["Si", 0.8333, 0.1667, 0.3764], ["C", 0.1667, 0.6667, 0.3627], ["C", 0.3333, 0.0, 0.3627], ["C", 0.1667, 0.1667, 0.3627], ["C", 0.3333, 0.5, 0.3627], ["C", 0.5, 0.8333, 0.3627], ["C", 0.5, 0.3333, 0.3627], ["C", 0.6667, 0.6667, 0.3627], ["C", 0.8333, 0.0, 0.3627], ["C", 0.6667, 0.1667, 0.3627], ["C", 0.8333, 0.5, 0.3627], ["C", 0.0, 0.8333, 0.3627], ["C", 0.0, 0.3333, 0.3627], ["H", 0.1667, 0.6667, 0.3394], ["H", 0.3333, 0.0, 0.3394], ["H", 0.1667, 0.1667, 0.3394], ["H", 0.3333, 0.5, 0.3394], ["H", 0.5, 0.8333, 0.3394], ["H", 0.5, 0.3333, 0.3394], ["H", 0.6667, 0.6667, 0.3394], ["H", 0.8333, 0.0, 0.3394], ["H", 0.6667, 0.1667, 0.3394], ["H", 0.8333, 0.5, 0.3394], ["H", 0.0, 0.8333, 0.3394], ["H", 0.0, 0.3333, 0.3394], ["Si", 0.9994, 0.5068, 0.9989], ["Si", 0.1687, 0.8379, 0.0001], ["Si", 0.9963, 0.0025, 0.9995], ["Si", 0.1726, 0.336, 0.998], ["Si", 0.3276, 0.667, 0.9993], ["Si", 0.3353, 0.1703, 0.9995], ["Si", 0.5003, 0.5041, 0.0013], ["Si", 0.6655, 0.8332, 0.0008], ["Si", 0.5002, 0.0044, 0.0004], ["Si", 0.6697, 0.3345, 0.0006], ["Si", 0.8301, 0.6675, 0.9999], ["Si", 0.8315, 0.1653, 0.9998], ["C", 0.1649, 0.6698, 0.0139], ["C", 0.3341, 0.0042, 0.0136], ["C", 0.1668, 0.1676, 0.0126], ["C", 0.3325, 0.5031, 0.0136], ["C", 0.4975, 0.8344, 0.0124], ["C", 0.5017, 0.3356, 0.0133], ["C", 0.6657, 0.6688, 0.0144], ["C", 0.8314, 0.001, 0.0143], ["C", 0.6678, 0.1679, 0.0141], ["C", 0.8331, 0.5017, 0.0138], ["C", 0.9999, 0.8362, 0.0125], ["C", 0.0018, 0.3361, 0.0106], ["Si", 0.166, 0.667, 0.0546], ["Si", 0.3332, 0.0009, 0.0547], ["Si", 0.1667, 0.1666, 0.0541], ["Si", 0.3328, 0.5005, 0.0545], ["Si", 0.4992, 0.8332, 0.0542], ["Si", 0.5003, 0.3334, 0.0546], ["Si", 0.6664, 0.6669, 0.055], ["Si", 0.8329, 0.0001, 0.0549], ["Si", 0.667, 0.1667, 0.0549], ["Si", 0.8335, 0.5002, 0.0546], ["Si", 0.0001, 0.8338, 0.0541], ["Si", 0.0006, 0.3339, 0.0536], ["C", 0.1667, 0.5, 0.0682], ["C", 0.3333, 0.8333, 0.0682], ["C", 0.1667, 1.0, 0.0682], ["C", 0.3333, 0.3333, 0.0682], ["C", 0.5, 0.6667, 0.0682], ["C", 0.5, 0.1667, 0.0682], ["C", 0.6667, 0.5, 0.0682], ["C", 0.8333, 0.8333, 0.0682], ["C", 0.6667, 1.0, 0.0682], ["C", 0.8333, 0.3333, 0.0682], ["C", 0.0, 0.6667, 0.0682], ["C", 0.0, 0.1667, 0.0682], ["Si", 0.1667, 0.5, 0.1093], ["Si", 0.3333, 0.8333, 0.1093], ["Si", 0.1667, 1.0, 0.1093], ["Si", 0.3333, 0.3333, 0.1093], ["Si", 0.5, 0.6667, 0.1093], ["Si", 0.5, 0.1667, 0.1093], ["Si", 0.6667, 0.5, 0.1093], ["Si", 0.8333, 0.8333, 0.1093], ["Si", 0.6667, 1.0, 0.1093], ["Si", 0.8333, 0.3333, 0.1093], ["Si", 0.0, 0.6667, 0.1093], ["Si", 0.0, 0.1667, 0.1093], ["C", 0.1667, 0.6667, 0.123], ["C", 0.3333, 0.0, 0.123], ["C", 0.1667, 0.1667, 0.123], ["C", 0.3333, 0.5, 0.123], ["C", 0.5, 0.8333, 0.123], ["C", 0.5, 0.3333, 0.123], ["C", 0.6667, 0.6667, 0.123], ["C", 0.8333, 0.0, 0.123], ["C", 0.6667, 0.1667, 0.123], ["C", 0.8333, 0.5, 0.123], ["C", 0.0, 0.8333, 0.123], ["C", 0.0, 0.3333, 0.123], ["Si", 0.1667, 0.6667, 0.164], ["Si", 0.3333, 0.0, 0.164], ["Si", 0.1667, 0.1667, 0.164], ["Si", 0.3333, 0.5, 0.164], ["Si", 0.5, 0.8333, 0.164], ["Si", 0.5, 0.3333, 0.164], ["Si", 0.6667, 0.6667, 0.164], ["Si", 0.8333, 0.0, 0.164], ["Si", 0.6667, 0.1667, 0.164], ["Si", 0.8333, 0.5, 0.164], ["Si", 0.0, 0.8333, 0.164], ["Si", 0.0, 0.3333, 0.164], ["C", 1.0, 0.5, 0.1776], ["C", 0.1667, 0.8333, 0.1776], ["C", 0.0, 0.0, 0.1776], ["C", 0.1667, 0.3333, 0.1776], ["C", 0.3333, 0.6667, 0.1776], ["C", 0.3333, 0.1667, 0.1776], ["C", 0.5, 0.5, 0.1776], ["C", 0.6667, 0.8333, 0.1776], ["C", 0.5, 1.0, 0.1776], ["C", 0.6667, 0.3333, 0.1776], ["C", 0.8333, 0.6667, 0.1776], ["C", 0.8333, 0.1667, 0.1776], ["Si", 1.0, 0.5, 0.2187], ["Si", 0.1667, 0.8333, 0.2187], ["Si", 0.0, 0.0, 0.2187], ["Si", 0.1667, 0.3333, 0.2187], ["Si", 0.3333, 0.6667, 0.2187], ["Si", 0.3333, 0.1667, 0.2187], ["Si", 0.5, 0.5, 0.2187], ["Si", 0.6667, 0.8333, 0.2187], ["Si", 0.5, 1.0, 0.2187], ["Si", 0.6667, 0.3333, 0.2187], ["Si", 0.8333, 0.6667, 0.2187], ["Si", 0.8333, 0.1667, 0.2187], ["C", 0.1667, 0.6667, 0.2324], ["C", 0.3333, 0.0, 0.2324], ["C", 0.1667, 0.1667, 0.2324], ["C", 0.3333, 0.5, 0.2324], ["C", 0.5, 0.8333, 0.2324], ["C", 0.5, 0.3333, 0.2324], ["C", 0.6667, 0.6667, 0.2324], ["C", 0.8333, 0.0, 0.2324], ["C", 0.6667, 0.1667, 0.2324], ["C", 0.8333, 0.5, 0.2324], ["C", 0.0, 0.8333, 0.2324], ["C", 0.0, 0.3333, 0.2324], ["H", 0.1667, 0.6667, 0.2556], ["H", 0.3333, 0.0, 0.2556], ["H", 0.1667, 0.1667, 0.2556], ["H", 0.3333, 0.5, 0.2556], ["H", 0.5, 0.8333, 0.2556], ["H", 0.5, 0.3333, 0.2556], ["H", 0.6667, 0.6667, 0.2556], ["H", 0.8333, 0.0, 0.2556], ["H", 0.6667, 0.1667, 0.2556], ["H", 0.8333, 0.5, 0.2556], ["H", 0.0, 0.8333, 0.2556], ["H", 0.0, 0.3333, 0.2556], ["Ti", 0.3687, 0.359, 0.9421], ["Ti", 0.6741, 0.332, 0.7101], ["O", 0.6721, 0.8342, 0.9649], ["Ti", 0.4061, 0.9788, 0.7212], ["O", 0.3571, 0.5258, 0.7305], ["O", 0.4123, 0.1627, 0.8121], ["O", 0.4862, 0.8707, 0.7353], ["O", 0.5033, 0.0361, 0.8632], ["O", 0.3203, 0.7141, 0.6853], ["O", 0.6757, 0.0104, 0.918], ["O", 0.521, 0.2269, 0.6793], ["O", 0.5416, 0.6821, 0.68], ["O", 0.1423, 0.5368, 0.9117], ["O", 0.6435, 0.5113, 0.6804], ["O", 0.986, 0.5675, 0.8531], ["O", 0.7201, 0.3506, 0.7788], ["Ti", 0.6455, 0.2309, 0.8765], ["O", 0.8206, 0.1465, 0.6312], ["O", 0.3254, 0.2988, 0.8526], ["O", 0.6266, 0.6307, 0.7417], ["Ti", 0.3059, 0.6727, 0.7377], ["O", 0.0973, 0.5573, 0.7471], ["O", 0.5403, 0.4135, 0.9172], ["Y", 0.7827, 0.5155, 0.9322], ["Ti", 0.0201, 0.8648, 0.9026], ["O", 0.5353, 0.0537, 0.788], ["O", 0.6006, 0.3575, 0.865], ["O", 0.7674, 0.253, 0.8472], ["O", 0.5053, 0.7879, 0.8769], ["O", 0.1973, 0.0158, 0.915], ["Ti", 0.4977, 0.9186, 0.8966], ["O", 0.1166, 0.4549, 0.6795], ["Ti", 0.9127, 0.4031, 0.7655], ["O", 0.338, 0.1841, 0.6307], ["O", 0.1378, 0.1773, 0.736], ["Ti", 0.1529, 0.3154, 0.6689], ["O", 0.3065, 0.3937, 0.9047], ["O", 0.9451, 0.7218, 0.8051], ["O", 0.8535, 0.9652, 0.7707], ["O", 0.466, 0.9812, 0.6837], ["O", 0.5484, 0.5869, 0.8602], ["Ti", 0.4754, 0.3279, 0.6538], ["O", 0.839, 0.8391, 0.6744], ["O", 0.1911, 0.8502, 0.9642], ["O", 0.5015, 0.026, 0.9648], ["O", 0.2063, 0.3369, 0.963], ["Y", 0.8258, 0.7467, 0.7706], ["O", 0.2326, 0.8057, 0.7286], ["Ti", 0.431, 0.9907, 0.8237], ["O", 0.0209, 0.8507, 0.8637], ["Y", 0.6045, 0.8985, 0.777], ["O", 0.844, 0.4761, 0.7296], ["O", 0.8269, 0.6708, 0.6306], ["O", 0.6341, 0.2988, 0.6312], ["O", 0.0014, 0.5321, 0.9633], ["Ti", 0.323, 0.2875, 0.8129], ["O", 0.5218, 0.4996, 0.6304], ["O", 0.6837, 0.3254, 0.9647], ["Ti", 0.0502, 0.7463, 0.8358], ["Ti", 0.0242, 0.66, 0.7221], ["Ti", 0.4721, 0.4164, 0.8781], ["O", 0.4944, 0.4992, 0.9657], ["O", 0.5131, 0.9848, 0.6311], ["Y", 0.0714, 0.8971, 0.6648], ["O", 0.8141, 0.6586, 0.9654], ["O", 0.0045, 0.1366, 0.6778], ["O", 0.333, 0.6806, 0.6322], ["O", 0.974, 0.0088, 0.9643], ["O", 0.1687, 0.3307, 0.6304], ["O", 0.7639, 0.3081, 0.9107], ["O", 0.8617, 0.8814, 0.9129], ["O", 0.811, 0.1443, 0.9636], ["O", 0.9186, 0.2427, 0.7573], ["O", 0.9916, 0.428, 0.8016], ["Ti", 0.9514, 0.3949, 0.84], ["O", 0.0212, 0.5125, 0.6302], ["Ti", 0.5285, 0.2233, 0.7744], ["O", 0.9646, 0.7743, 0.734], ["O", 0.039, 0.3234, 0.8645], ["Ti", 0.4568, 0.6721, 0.8403], ["Ti", 0.3003, 0.1894, 0.7197], ["O", 0.4542, 0.366, 0.7795], ["Ti", 0.8116, 0.9631, 0.9419], ["O", 0.7685, 0.2727, 0.6841], ["Ti", 0.1938, 0.4533, 0.8838], ["Ti", 0.6941, 0.6742, 0.6568], ["Ti", 0.6295, 0.1422, 0.6607], ["Ti", 0.3287, 0.0051, 0.9375], ["O", 0.3701, 0.4924, 0.8116], ["O", 0.619, 0.7012, 0.7945], ["O", 0.1647, 0.8219, 0.6318], ["Ti", 0.8435, 0.0102, 0.6566], ["O", 0.2758, 0.5845, 0.8547], ["O", 0.6792, 0.9832, 0.674], ["O", 0.5026, 0.8499, 0.8218], ["O", 0.6658, 0.8208, 0.6309], ["O", 0.3469, 0.179, 0.9626], ["O", 0.501, 0.3568, 0.7238], ["Ti", 0.67, 0.1679, 0.9399], ["Ti", 0.4812, 0.8167, 0.6637], ["O", 0.3816, 0.6815, 0.7733], ["O", 0.9907, 0.9943, 0.6299], ["Ti", 0.5177, 0.5371, 0.7106], ["O", 0.1385, 0.1968, 0.7973], ["O", 0.3236, 0.8399, 0.9181], ["Ti", 0.1628, 0.6628, 0.9395], ["O", 0.3001, 0.6599, 0.9641], ["O", 0.2423, 0.0378, 0.6965], ["O", 0.5027, 0.1156, 0.9148], ["O", 0.3335, 0.3366, 0.6816], ["O", 0.0035, 0.7001, 0.9171], ["Ti", 0.0156, 0.1452, 0.766], ["O", 0.2454, 0.8565, 0.8256], ["Ti", 0.464, 0.5548, 0.7758], ["O", 0.0451, 0.6827, 0.6819], ["O", 0.6025, 0.1777, 0.7336], ["O", 0.3567, 0.0983, 0.7475], ["Ti", 0.151, 0.6179, 0.6589]]}, "definitions": "The barrier for holes is the channel's valence edge less the insulator's, and that for electrons is the insulator's conduction edge less the channel's. By our own rule, the glass's valence edge passes over one filled level for every 20 anions, which in oxides usually puts it 0.2 to 0.7 eV under the highest, and with nitrogen can put it further. Its conduction edge passes over up to as many empty levels that are spread over fewer than ten atoms.", "run_times": ["r²SCAN and HSE06 on the channel's crystal (8 atoms): 8 s on 16 vCPUs (Intel Xeon).", "melt, quench and vibrations of the glass with PET-MAD, 6 runs (106 atoms): 1,101 to 1,842 s each on 4 vCPUs (AMD EPYC, Intel Xeon).", "r²SCAN relaxation of the glass in the DFT code, 6 runs (106 atoms): 194 to 820 s each on 16 vCPUs (Intel Xeon).", "levels of the glass in the DFT code, once with HSE06 and twice with dielectric-dependent PBE0, 6 runs (106 atoms): 251 to 844 s each on 16 vCPUs (AMD EPYC, Intel Xeon).", "melt and quench of the insulator on the channel with PET-MAD, 10 runs (286 atoms): 835 to 1,881 s each on 16 vCPUs (AMD EPYC, Intel Xeon).", "r²SCAN relaxation of the stack in the DFT code, 10 runs (382 atoms): 216 to 406 s each on 16 vCPUs (AMD EPYC, Intel Xeon)."]}